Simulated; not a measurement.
{"property": "capture of carriers at a defect's level", "host": "α-Al₂O₃", "formula": "Al2O3", "space_group": "R-3c", "defect": "N on a site of O next to N on a site of O", "symbol": "N_O–N_O", "level": "(+3/+2)", "series": ["Capture at the levels of N_O–N_O in α-Al₂O₃", "Capture at the (+3/+2) level of N_O in α-Al₂O₃, alone and with a neighbouring defect"], "method": "Every value is calculated by DFT, and not measured, in our plane-wave PAW DFT code. Each is under its method's name: the screened hybrid HSE06; DD-r²SCAN, which is r²SCAN with a share of 1/ε∞ = 0.322 of unscreened exact exchange; the middle-range hybrid HISS; or plain r²SCAN, whose gap is too narrow. The cell has 190 sites, on r²SCAN's lattice, with one mean-value k-point and smooth cutoffs centred on 510 eV (HSE06 and HISS) and 540 eV (DD-r²SCAN and r²SCAN). Each charge's start came from a search of many sites, shapes and spins in r²SCAN and HSE06, on an earlier build. HSE06 relaxed those starts. To find two states that a downhill path joins, one charge's structure is then given the other charge and relaxed. Each method relaxed both states at those spins, and followed each along the line through the minima, with closed shells kept unpolarised. Lower electronic states were searched for at both minima's structures, and not at the other points. The points take a looser SCF tolerance than the default, which moved a test's energy by under 0.2 meV. Where the carrier leaves its orbital on the defect, the difference of the two curves is extended as a straight line. Levels have Kumagai and Oba's correction (Phys. Rev. B 89, 195205), and count from that method's own band edges. The ions beyond the cell are added, as a second vibration that a point charge displaces, to the relaxation energies, Huang–Rhys factors, light, barriers and cross-sections. Cross-sections follow Alkauskas, Yan and Van de Walle (Phys. Rev. B 90, 075202), on each method's anharmonic curves. All take HSE06's electron–phonon coupling with the bands within 26 meV of the edge, uncorrected for the cell's charge, and a point charge's Sommerfeld factor at HSE06's harmonic mean mass. That analysis is by our own code. There is no spin–orbit coupling, dispersion term, vibrational entropy or narrowing of the gap by vibrations.", "lab_check": {"result": "This kind missed most of the marks that were set before it was compared with measurements. Only its levels passed. The figures are HSE06's, mostly for Si, Ge and GaN, and no gate oxide or silicon nitride was checked.", "levels": "Passed in HSE06 and DD-r²SCAN, and missed in the other two. 55 of 57 were found, and missed by 0.13 eV on average (10% of the gap), and by up to 0.67. DD-r²SCAN's missed by 0.13, HISS's by 0.18 and r²SCAN's by 0.28. Differences within a host missed by 0.14 eV, which is 90% of their mean size, though those over 0.2 eV had the right sign in 93% of pairs. The only three in oxides (Ga₂O₃ and ZnO) were all about 0.4 eV too shallow (34 to 71% of their depth). HSE06's gaps of GaN and AlN are 8% too narrow, and the other hybrids' 5 to 16% too wide. Oxides' gaps may be further off.", "relaxation_energies": "Missed. 20 were too large by 0.17 eV on average (53% of the measured mean), as an offset and not a factor, and the other hybrids' were larger still. In GaN about 0.07 eV of that comes from how the measured ones are defined. Changes within a host were good to 28%, and those over 0.1 eV had the right sign in 96% of pairs. Ten phonon energies were 37% too low, largely as they leave out the ions beyond the cell.", "light": "Missed. All 16 energies were too low, by 0.45 eV on average (17%; DD-r²SCAN's missed by 12% and HISS's by 11%) and by up to 1.3 in ZnO, though changes over 0.2 eV within a host all had the right sign. Ten widths in GaN were within 11% on average, but their order was unreliable.", "cross_sections": "Missed badly. 30 of 44 got a value. The 16 that release under three times their relaxation energy were off by a median factor of 10, and by up to 10⁵. The other 14 were off by a median factor of about 6,000, and by up to 10¹⁰ or more, nearly all too low, as were all 7 at attractive centres.", "barriers": "Missed. The cross-sections' own had a value for only 11, which missed by 0.02 eV on average, or as much as their size. Of the 16 classical barriers on the curves, 8 were under 0.1 eV, and the rest were 0.12 to 2.3 eV. So a high barrier or a small cross-section here doesn't show that the real capture is slow."}, "known_error": "A random sample, of 69 levels of 25 defects, was repeated in HSE06 in a cell about twice as large, at one k-point. In gaps over 2 eV the levels moved by 0.3% of the gap on average, the relaxation energies by 1.5% of their mean and the barriers by 5% of theirs. In narrower gaps those were 1.3%, 7% and 27%, the last mostly in a few cases. Cross-sections typically moved under twofold, but at worst by over 10⁵ (in Ge). By the later, fuller set of those repeats, about one in nine distances between the minima, and one in seven Huang–Rhys factors, moved by 10% or more. Searching 26 crossings in all coordinates changed their barriers by about 20% of their mean, and lowered 5 by over 0.1 eV. In a small cell, VASP's HSE06 repeated 172 sums of the two relaxation energies to 0.3% of their mean in the wider gaps, and to 0.5% in the narrower. In one more it ended in another electronic state, and was 55% higher. A barrier that rests on an extended curve is rough. Searching 61 defects again, with three times the random moves, found a lower state at 7 of their 183 stable charges (4%).", "definitions": "Q is the mass-weighted distance along the straight line from the higher charge's minimum (x = 0) to the lower's (x = 1). A charge's relaxation energy is its energy at the other's structure above its own minimum. Its phonon energy is from the cell's curvature along Q about that minimum, and its Huang–Rhys factor counts the phonons in its relaxation. A barrier on the curves is the least classical energy at which the two states meet, with the carrier at its band's edge. Tunnelling or a crossing off the line can make a real activation energy far lower, and a repulsive centre's field adds to it. Marcus's is (released − λ)²/4λ, for the mean relaxation energy λ, where the two are within twofold. A capture is inverted if it releases more than the final charge's relaxation energy. Light's energies are vertical ones, between the level and that band's edge. They're given where they lie in the gap and both charges keep the carrier on the defect, and don't show that it glows. A width is at half height, for a Gaussian. It takes one vibration along the line for all those in the cell, and so is narrower than they would give wherever soft and stiff ones both take part. A cross-section is for direct capture by many phonons alone, into one final structure, and is the coefficient over √(3kT/m), with the density-of-states mass. It leaves out capture through excited or hydrogen-like states, other vibrations, Auger capture and light, so a real one can be far larger. The carrier is taken to be in its band, though many oxides trap holes by themselves. A host's atom between the sites, with an empty site beside it, has sometimes just swung aside by about 1 Å, with its bonds whole. A small v is a vacancy.", "notes_with_values_in_HSE06_unless_they_name_another_method": ["Some of these results are doubtful; see the notes after them."], "band_gap_eV": {"HSE06": 8.11, "DD-r²SCAN": 10.15, "HISS": 9.45, "r²SCAN": 7.15}, "level_above_valence_band_eV": {"HSE06": 0.96, "DD-r²SCAN": 1.86, "HISS": 1.5, "r²SCAN": 0.15}, "distance_between_the_minima_u½Å": {"HSE06": 1.69, "DD-r²SCAN": 1.86, "HISS": 1.82, "r²SCAN": 1.53}, "longest_move_of_an_atom_Å": {"HSE06": 0.2, "DD-r²SCAN": 0.24, "HISS": 0.23, "r²SCAN": 0.16}, "part_of_each_relaxation_energy_from_ions_beyond_the_cell_eV": 0.39, "states": [{"charge": 3, "net_spin_μB": 1, "structure_in_HSE06": "One N lies between the sites, with 1 N at 1.17 Å, 3 Al at 1.98 to 2.34 Å and 3 O at 2.35 to 2.51 Å. One N lies 0.67 Å from a 4-fold site of O, with 1 N at 1.17 Å, 3 Al at 2.01 to 2.29 Å and 4 O at 2.41 to 2.60 Å. A 4-fold site of O is empty, 1.07 Å from the N and 2.24 Å from the N. Those two atoms are 1.17 Å apart.", "relaxation_is_a_rough_one_from_an_extended_curve_in": "r²SCAN", "relaxation_energy_eV": {"HSE06": 1.54, "DD-r²SCAN": 1.74, "HISS": 1.76, "r²SCAN": 1.25}, "phonon_energy_meV": {"HSE06": 59, "DD-r²SCAN": 57, "HISS": 58, "r²SCAN": 59}, "Huang_Rhys_factor": {"HSE06": 23.0, "DD-r²SCAN": 27.0, "HISS": 27.0, "r²SCAN": 18.0}}, {"charge": 2, "net_spin_μB": 2, "structure_in_HSE06": "One N lies 0.90 Å from a 4-fold site of O, with 1 N at 1.28 Å, 3 Al at 1.94 to 2.25 Å and 3 O at 2.47 to 2.51 Å. One N lies 0.66 Å from a 4-fold site of O, with 1 N at 1.28 Å, 3 Al at 2.01 to 2.12 Å and 4 O at 2.48 to 2.59 Å. Those two atoms are 1.28 Å apart.", "relaxation_energy_eV": {"HSE06": 1.77, "DD-r²SCAN": 1.95, "HISS": 1.94, "r²SCAN": 1.58}, "phonon_energy_meV": {"HSE06": 66, "DD-r²SCAN": 64, "HISS": 66, "r²SCAN": 66}, "Huang_Rhys_factor": {"HSE06": 25.0, "DD-r²SCAN": 28.0, "HISS": 27.0, "r²SCAN": 22.0}}], "electron_capture": {"reaction": "N_O–N_O(+3) + e⁻ → N_O–N_O(+2)", "centre": "attractive", "energy_released_eV": {"HSE06": 7.15, "DD-r²SCAN": 8.29, "HISS": 7.94, "r²SCAN": 7.01}, "barrier_on_the_curves_eV": {"HSE06": "over 2.5", "DD-r²SCAN": "over 2.5", "HISS": "over 2.5", "r²SCAN": "over 2.5"}, "Marcus's_barrier_eV": {"HSE06": "over 2.5", "DD-r²SCAN": "over 2.5", "HISS": "over 2.5", "r²SCAN": "over 2.5"}, "emitted_light_eV": {"HSE06": 5.38, "DD-r²SCAN": 6.34, "HISS": 6.0, "r²SCAN": 5.43}, "its_width_at_0_K_eV": {"HSE06": 0.85, "DD-r²SCAN": 0.87, "HISS": 0.87, "r²SCAN": 0.83}, "absorbed_light_that_frees_the_carrier_eV": {"DD-r²SCAN": 10.03}, "doubts_on_the_cross_section": "In HSE06 the capture releases over three times its relaxation energy, where one vibration gives far too little, and other routes usually take over. An attractive centre often captures much faster through its hydrogen-like states.", "direct_multiphonon_cross_section_at_300_K_cm²": {"HSE06": "under 1e-24", "DD-r²SCAN": "under 1e-24", "HISS": "under 1e-24", "r²SCAN": "under 1e-24"}, "in_HSE06": {"coupling_eV_per_u½Å": 0.016, "coupling_taken_at": "N_O–N_O(+2)", "Sommerfeld_factor_at_300_K": 30.0}}, "hole_capture": {"reaction": "N_O–N_O(+2) + h⁺ → N_O–N_O(+3)", "centre": "repulsive", "energy_released_eV": {"HSE06": 0.96, "DD-r²SCAN": 1.86, "HISS": 1.5, "r²SCAN": 0.15}, "barrier_on_the_curves_eV": {"HSE06": 0.06, "DD-r²SCAN": 0.0, "HISS": 0.01}, "Marcus's_barrier_eV": {"HSE06": 0.07, "DD-r²SCAN": 0.0, "HISS": 0.02, "r²SCAN": 0.28}, "emitted_light_eV": {"DD-r²SCAN": 0.12}, "absorbed_light_that_frees_the_carrier_eV": {"HSE06": 2.73, "DD-r²SCAN": 3.81, "HISS": 3.45, "r²SCAN": 1.72}, "doubts_on_the_cross_section": "With the coupling at N_O–N_O(+2) instead, HSE06 gives 1.4e-23 cm². A point charge overstates the repulsion of so heavy or weakly screened a carrier.", "direct_multiphonon_cross_section_at_300_K_cm²": {"HSE06": 6e-22, "DD-r²SCAN": 4.2e-21, "HISS": 2.9e-21, "r²SCAN": "under 1e-24"}, "its_range_among_the_hybrids_in_decades": 0.8, "in_HSE06": {"coupling_eV_per_u½Å": 0.0098, "coupling_taken_at": "N_O–N_O(+3)", "Sommerfeld_factor_at_300_K": 5.9e-06, "coefficient_at_300_K_cm³_per_s": 4.8e-15, "cross_section_cm²": {"150 K": 1.4e-23, "450 K": 3.8e-21}, "its_activation_energy_near_300_K_eV": 0.13}}, "agreement_between_methods": {"the_level_lies": {"in the gap's lower half": "HSE06, DD-r²SCAN, HISS and r²SCAN"}, "the_lower_barrier_on_the_curves_is": {"the hole's": "HSE06, DD-r²SCAN, HISS and r²SCAN"}, "the_electron's_capture_is": {"inverted": "HSE06, DD-r²SCAN, HISS and r²SCAN"}, "the_hole's_capture_is": {"not inverted": "HSE06, HISS and r²SCAN", "inverted": "DD-r²SCAN"}, "range_of_λ_among_the_hybrids_as_percent_of_its_mean": 11}, "atoms_in_HSE06": {"orbital_that_takes_the_carrier": "By Löwdin's projections at x = 0.5 and one k-point, which can make like atoms differ, it has 44% on N2 (mostly p) and 31% on N1 (mostly p), and 1% on the half of the atoms that is furthest from the defect.", "bonds_and_near_distances_that_change_most_Å_from_+3_to_+2": ["Al5–N1 2.340 → 2.052", "Al1–N2 2.294 → 2.073", "N1–N2 1.174 → 1.277", "Al5–O7 1.785 → 1.855", "O5–Al8 2.047 → 1.989", "Al7–O6 2.004 → 1.950"], "columns": "atom | place at x = 0, in Å from the defect's middle | move to x = 1, in Å | moments at x = 0 and 1, in μB | Bader charges likewise", "nearest_atoms": ["N1 | 0.02 0.04 0.01 | -0.02 0.07 0.18 | 0.43 0.72 | -0.53 -0.89", "N2 | -0.50 -0.55 -0.86 | 0.12 -0.01 0.04 | 0.29 0.71 | -0.54 -0.90", "Al1 | 1.47 -1.30 0.04 | -0.06 0.09 -0.04 | 0.04 0.08 | 2.56 2.57", "Al2 | -1.29 0.58 -2.32 | 0.03 -0.05 0.07 | 0.04 0.06 | 2.58 2.58", "Al3 | 1.26 1.89 2.27 | 0.00 -0.01 -0.01 | 0.00 0.01 | 2.57 2.58", "Al4 | 1.26 1.86 -0.62 | -0.02 -0.05 0.02 | 0.02 0.04 | 2.58 2.58", "Al5 | -1.40 0.37 1.84 | 0.07 -0.01 -0.11 | 0.01 0.05 | 2.57 2.58", "Al6 | -1.29 -2.50 -0.35 | 0.03 0.07 0.00 | 0.03 0.05 | 2.58 2.58", "O1 | 1.93 0.23 -1.34 | 0.04 0.01 -0.03 | 0.01 0.03 | -1.68 -1.71", "O2 | 2.57 1.70 0.81 | 0.01 0.00 0.01 | 0.00 0.01 | -1.72 -1.72", "O3 | 0.48 2.92 0.83 | 0.00 0.02 0.01 | 0.01 0.01 | -1.72 -1.72", "O4 | -1.99 -1.15 0.94 | -0.03 -0.03 0.01 | 0.01 0.02 | -1.71 -1.72", "O5 | -2.08 1.73 0.83 | -0.04 0.03 0.00 | 0.00 0.02 | -1.70 -1.71", "O6 | 1.94 -2.24 -1.37 | 0.01 0.00 0.01 | 0.00 0.01 | -1.72 -1.73", "O7 | -2.69 0.43 3.08 | 0.04 -0.01 -0.04 | 0.00 0.00 | -1.73 -1.73", "Al7 | 3.74 -2.40 -0.49 | -0.04 0.01 0.00 | 0.00 0.00 | 2.58 2.59", "Al8 | -3.61 1.81 2.18 | 0.03 -0.01 -0.01 | 0.00 0.00 | 2.59 2.59"]}, "curves_in_HSE06": {"columns": "x | Q in u½Å | the cell's energy in eV above its own minimum, of N_O–N_O(+3) | of N_O–N_O(+2). Brackets mark a point that the curve leaves out, as one charge's electrons are changing their state there or before it, and a dash one that wasn't obtained.", "points": ["-1.53 | -2.59 | 2.582 | 7.598", "-1.11 | -1.87 | 1.388 | 5.537", "-0.72 | -1.21 | 0.594 | 3.823", "-0.35 | -0.58 | 0.139 | 2.423", "0.00 | 0.00 | 0.000 | 1.376", "0.25 | 0.42 | 0.074 | 0.788", "0.50 | 0.84 | 0.293 | 0.357", "0.75 | 1.26 | 0.652 | 0.091", "1.00 | 1.69 | 1.141 | 0.000", "1.31 | 2.21 | (1.822) | 0.147", "1.63 | 2.74 | – | 0.611", "1.94 | 3.27 | – | 1.414", "2.26 | 3.80 | – | 2.618"]}, "host_crystal": {"primitive_cell_Å": ["-4.7596 0.0000 0.0000", "2.3798 -4.1219 0.0000", "-2.3798 1.3740 4.3321"], "supercell_matrix": [[-2, -3, -1], [0, 2, -1], [3, 0, -1]], "nearest_image_Å": 12.7, "means_over_directions_in_r²SCAN": {"optical_permittivity": 3.1, "static_permittivity": 10.1, "mean_longitudinal_optical_phonon_meV": 108}, "masses_of_one_band_and_valley_in_HSE06": {"electron": {"density_of_states": 0.38, "harmonic_mean": 0.38}, "hole": {"density_of_states": 2.1, "harmonic_mean": 0.9}}}, "notes_on_the_results": {"notes_with_values_in_HSE06_unless_they_name_another_method": ["In N_O–N_O(+3), N has left its site.", "The search for starts, in HSE06 or r²SCAN, met a state well under its own lowest N_O–N_O(+3), at this charge or another, in which the host had rearranged further or another defect had formed. That state wasn't taken as a start."]}, "run_times": ["HSE06 relaxation and search for lower electronic states in our DFT code, 3 runs (190 atoms): 22 to 29 s each on one H100.", "HSE06 in our DFT code: both charges' relaxations, the points of both curves, and the searches for lower electronic states (190 atoms): 166 s on one H100.", "HSE06 relaxation of the perfect supercell, and band edges in the primitive cell, in our DFT code (190 atoms): 22 s on one H200.", "HSE06 electron–phonon couplings with the band edges in our DFT code (190 atoms): 134 s on one H100.", "DD-r²SCAN in our DFT code: both charges' relaxations, the points of both curves, and the searches for lower electronic states (190 atoms): 243 s on one H100.", "DD-r²SCAN relaxation of the perfect supercell, and band edges in the primitive cell, in our DFT code (190 atoms): 14 s on one H200.", "HISS in our DFT code: both charges' relaxations, the points of both curves, and the searches for lower electronic states (190 atoms): 249 s on one H100.", "HISS relaxation of the perfect supercell, and band edges in the primitive cell, in our DFT code (190 atoms): 28 s on one H200.", "r²SCAN in our DFT code: both charges' relaxations, the points of both curves, and the searches for lower electronic states (190 atoms): 868 s on 32 vCPUs (AMD EPYC 9755).", "r²SCAN relaxation of the perfect supercell, and band edges in the primitive cell, in our DFT code (190 atoms): 12 s on 32 vCPUs (AMD EPYC)."]}